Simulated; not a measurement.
{"formula": "HfCoRu2C", "space_group": "P4/mmm", "property": "Mössbauer parameters", "of": {"nucleus": "99Ru"}, "method": {"name": "r²SCAN", "program": "dft", "known_error": "In our tests its isomer shifts missed 11 measured ones by 0.06 mm/s on average, of a range of 1.9."}, "notes": ["The parameters are for atoms at rest. Velocities are for the γ ray of 89.4 keV. The coupling is eQVzz, for the excited level's tabulated quadrupole moment Q of +231 mb (Stone, IAEA, INDC(NDS)-0833, 2021).", "The hyperfine field rests on the calculated magnetic order, leaves out its orbital and dipolar parts, which can be as large, and isn't given as a value. In our tests on two oxides, with parallel spins, it was 0.9 and 2.9 times the measured one.", "The isomer shift is against Ru metal, from the density at the nucleus by a straight line that is fitted to the measured shifts of 11 sites. Four of those are complex ions, which we calculated in salts of our own choice. We haven't compared this nucleus's calculated couplings with measured ones.", "Spin–orbit coupling is left out, which can move the gradients at and beside Hf. In our tests it moved some heavy elements' by next to nothing, and Bi's in Bi₂Se₃ by over half.", "The gradients are those of the magnetic state, whose order, uneven filling of the orbitals or slight distortion can give a site a gradient or an asymmetry that the structure's symmetry forbids.", "The remaining notes are on the crystal's structure and ground state.", "r²SCAN puts the magnetic metals Cr, Fe and Co too low in energy beside many of their compounds, so one that has been made can seem unstable, most of all where that element is among its competing phases.", "r²SCAN can give a metal moments that are too large, or that the real one lacks, and can choose the wrong order."], "structure": {"cell": {"a": 4.071, "c": 3.833}, "sites": [["Hf", "1a", 0, 0, 0], ["Co", "1c", 0.5, 0.5, 0], ["Ru", "2e", 0, 0.5, 0.5], ["C", "1d", 0.5, 0.5, 0.5]], "relaxed_in": "r²SCAN", "starting_structure": "a calculated one from the Alexandria database"}, "values": {"sites": {"Ru": {"isomer_shift_mm_per_s": -0.27, "quadrupole_coupling_mm_per_s": -0.35, "Vzz_1e21_V_per_m2": -4.49, "asymmetry": 0.52, "Vzz_axis": "at right angles to c (towards a neighbouring C)", "contact_hyperfine_field_T": null}}}, "ground_state": {"method": "r²SCAN", "program": "dft", "energy_above_hull_meV_per_atom": 131, "magnetic_order": "ferromagnetic"}, "notes_on_the_results": {"notes": ["At Ru the calculation gives a contact hyperfine field of −11.1 T, counted as positive along the crystal's net spin moment.", "By Löwdin's projections, Ru's d orbitals hold 7.34 electrons, and dxy + dx²−y² − (dxz + dyz)/2 − dz² is +0.51, with z along the axis of Vzz. These counts move charge from anions to cations, so they compare only between sites with like neighbours, and to about 0.03 electron. A positive imbalance makes Vzz more positive, but uneven p orbitals, which aren't counted, often outweigh it."]}, "run_times": {"this_property": ["r²SCAN single point with electric field gradients (5 atoms, 5,880 k-points, spin-polarised): 48 s on 16 vCPUs (AMD EPYC).", "r²SCAN single point with electric field gradients (5 atoms, 2,816 k-points, spin-polarised): 1.7 min on 4 vCPUs (AMD EPYC).", "r²SCAN single point (5 atoms, 1,296 k-points, spin-polarised): 54 s on 4 vCPUs (Intel Xeon).", "Together these used 23 vCPU-minutes."]}}